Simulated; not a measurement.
{"formula": "TiNi3", "space_group": "P6_3/mmc", "property": "Seebeck coefficient against doping and temperature", "of": {"carriers": "holes"}, "method": {"name": "Boltzmann equation at a constant relaxation time, on r²SCAN's bands with spin–orbit coupling", "program": "The DFT code and BoltzTraP2 26.3.1", "known_error": "In our tests on six undoped semimetals at 300 K, it had the wrong sign in four, and missed the measured coefficients by 9 to 177 μV/K. In later tests with the DFT code on ScAs and WSi₂, whose bands overlap by over 1 eV, it had the right signs, and missed their small coefficients by up to 7 μV/K. Our only test on a doped crystal whose bands overlap by over 0.1 eV in r²SCAN was Cu₃SbSe₄, which is really a semiconductor, and there it missed measured coefficients by up to 340 μV/K. Our checks add no k-points between the lines that a note describes, so a value can occasionally be off by several times what they show, above all where many bands cross near an edge, as in a supercell."}, "notes": ["Each mass is that of one parabolic band with as many holes and the same conductivity or Seebeck coefficient. Those are of the holes alone, and count the undoped crystal's own among them.", "The values without an axis are for grains of all orientations side by side.", "While one sign of carrier conducts, the coefficient depends on how the relaxation time changes with energy, and not on its length. The second set of values has scattering in proportion to the density of states, which in doped crystals missed measurements by more, nearly always falling short, and sometimes had the wrong sign. Among undoped semimetals it had the measured sign in CoSi, NbP, NbAs, TaAs and ScAs, but on r²SCAN's bands not in Fe₂VAl.", "Doping only moves the Fermi level in the static crystal's bands, which is crude at 10²¹ per cm³. Phonon drag and polarons are left out, and whether the crystal can be so doped or so heated isn't calculated."], "caution": "Some of these results are doubtful; see the notes after them.", "values": {"net_doping_per_cm3": [1e+18, 1e+19, 1e+20, 1e+21], "seebeck_coefficient_microvolt_per_K": {"300 K": [-2, -2, -2, 5], "600 K": [2, 2, 3, 12], "900 K": [9, 9, 10, 17]}, "seebeck_coefficient_with_scattering_by_density_of_states_microvolt_per_K": {"300 K": [44, 44, 47, 72], "600 K": [88, 88, 88, 67], "900 K": [85, 85, 83, 57]}, "seebeck_coefficient_by_axis_microvolt_per_K": {"a": {"300 K": [9, 9, 9, 13], "600 K": [21, 21, 21, 23], "900 K": [30, 30, 30, 32]}, "c": {"300 K": [-19, -19, -19, -11], "600 K": [-27, -27, -26, -12], "900 K": [-25, -25, -24, -11]}}, "conductivity_over_relaxation_time_1e18_per_ohm_m_s": {"300 K": [79, 79, 79, 79], "600 K": [81, 81, 81, 84], "900 K": [84, 84, 84, 88]}, "conductivity_over_relaxation_time_by_axis_1e18_per_ohm_m_s": {"a": {"300 K": [70, 70, 71, 79], "600 K": [73, 73, 74, 83], "900 K": [77, 77, 77, 86]}, "c": {"300 K": [97, 97, 95, 80], "600 K": [96, 96, 95, 85], "900 K": [98, 98, 97, 90]}}, "undoped_seebeck_coefficient_microvolt_per_K": {"300 K": -2, "600 K": 2, "900 K": 9}, "undoped_seebeck_coefficient_with_scattering_by_density_of_states_microvolt_per_K": {"300 K": 44, "600 K": 88, "900 K": 85}, "undoped_seebeck_coefficient_by_axis_microvolt_per_K": {"a": {"300 K": 9, "600 K": 21, "900 K": 30}, "c": {"300 K": -19, "600 K": -27, "900 K": -25}}, "undoped_conductivity_over_relaxation_time_1e18_per_ohm_m_s": {"300 K": 79, "600 K": 81, "900 K": 84}, "undoped_conductivity_over_relaxation_time_by_axis_1e18_per_ohm_m_s": {"a": {"300 K": 70, "600 K": 73, "900 K": 77}, "c": {"300 K": 97, "600 K": 96, "900 K": 98}}, "undoped_carriers_of_each_sign_per_cm3": {"300 K": 9.5e+20, "600 K": 1e+21, "900 K": 1.2e+21}, "fermi_level_below_the_valence_band_top_eV": {"300 K": [0.45, 0.45, 0.46, 0.53], "600 K": [0.46, 0.46, 0.47, 0.55], "900 K": [0.48, 0.48, 0.49, 0.56]}, "conductivity_mass_in_electron_masses": {"300 K": [0.43, 0.43, 0.43, 0.47], "600 K": [0.45, 0.45, 0.45, 0.49], "900 K": [0.49, 0.49, 0.49, 0.55]}, "seebeck_mass_in_electron_masses": {"300 K": [0.62, 0.62, 0.62, 0.6], "600 K": [0.61, 0.61, 0.61, 0.59], "900 K": [0.63, 0.63, 0.63, 0.63]}, "highest_power_factor_over_relaxation_time_1e10_W_per_m_K2_s": {"300 K": 0.17, "600 K": 1.1, "900 K": 2.6}, "doping_at_that_power_factor_per_cm3": {"300 K": 1e+21, "600 K": 1e+21, "900 K": 1e+21}, "seebeck_coefficient_at_that_power_factor_microvolt_per_K": {"300 K": 5, "600 K": 12, "900 K": 17}, "overlap_of_these_bands_eV": 0.56}, "structure": {"cell": {"a": 5.053, "c": 8.237}, "sites": [["Ti", "2a", 0, 0, 0], ["Ti", "2c", "1/3", "2/3", 0.25], ["Ni", "6g", 0.5, 0, 0], ["Ni", "6h", 0.8278, 0.6556, 0.25]], "relaxed_in": "r²SCAN", "starting_structure": "a measured one from the Crystallography Open Database"}, "ground_state": {"method": "r²SCAN", "program": "dft", "energy_above_hull_meV_per_atom": 0, "magnetic_order": "none"}, "notes_on_the_results": {"notes": ["The undoped crystal's own electrons and holes change the coefficient by 10 μV/K or more up to 10²¹ per cm³ at 300 K, up to 10²¹ at 600 K and up to 10²¹ at 900 K, and the second set's often at heavier doping and lower temperature too. Those values, of which some even have their sign reversed, hang on the overlap, and on giving electrons and holes the same relaxation time.", "The bands have an overlap of 0.56 eV, against an overlap of 0.59 eV without spin–orbit coupling. A narrow gap or an overlap can change much with the method, and these results with it.", "Within 0.3 eV of their top, the valence bands have maxima at a point near k = (0, 0, 0.27) (2 valleys) and at a point near k = (0.1, 0, 0) (6 valleys, 0.04 eV lower). Here k is in the reciprocal axes of the conventional cell. Valleys with a barrier of under 15 meV between them count as one. Where two bands cross, the interpolation can make the crossing look like a valley.", "The sums count the calculated bands' states within 1.2 eV of the band edges, with BoltzTraP2's limit on the Fermi function's argument (fd._FD_XMAX) set to 60. For the second set, our script finds the mean squared velocity at each energy in bins of 0.005 meV, on up to eight randomly shifted k-meshes.", "BoltzTraP2 interpolated the bands from 2,320 k-points that symmetry leaves distinct, and misses further points near the edges by about 2 meV. The crystal's lattice planes lie up to 8.2 Å apart, so each k-point near a band edge was put on a line of 20 across the zone, at right angles to those planes. As a check, the sums were repeated with lines of half as many, and with a Fourier series that is smoother from one line to the next, and on a coarser mesh of the interpolated bands, each time with other random shifts. That changes the given tables of Seebeck coefficients and conductivities by 1% or less, with a coefficient's size taken as at least 86 μV/K and at most 500.", "If the real crystal has a gap, even HSE06 may leave it too narrow or closed, since the structure was relaxed without one, which can move the bonds that set it.", "The undoped values hang on the overlap, and the coefficient above all on the assumption that electrons and holes have the same relaxation time. At 300 K the two sets disagree even in its sign, so the bands alone don't settle it.", "The highest power factor is sought among the dopings of 10¹⁷ to 10²¹ per cm³ that give the coefficient the carriers' own sign, and leave the Fermi level within 0.5 eV of the overlap. At 300, 600 and 900 K it is still rising at one of those limits. At 300, 600 and 900 K its coefficient is under 100 μV/K in size, so the carriers' own conduction of heat would leave a poor thermoelectric."]}, "run_times": {"this_property": ["r²SCAN+SOC single point with band energies, 19 runs (16 atoms, 320 k-points): from 36 s (bands at 30 k-points) to 7.6 min (bands at 137 k-points) on 16 vCPUs, summing to 43 min.", "BoltzTraP2, band interpolation and Boltzmann transport, 4 runs (16 atoms, 35 bands): from 94 s to 6.1 min (both of those: 2,320 irreducible k-points) on 4 vCPUs, summing to 14 min.", "BoltzTraP2, band interpolation and search for valleys (16 atoms, 35 bands, 546 irreducible k-points): 18 s on 4 vCPUs (AMD EPYC).", "Together these used 13 vCPU-hours."]}}